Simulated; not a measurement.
{"formula": "Tl2BeCl4", "space_group": "P2_1/m", "property": "relaxed structure and formation energy", "method": {"name": "r²SCAN+rVV10", "program": "our DFT code"}, "notes": ["The values with spin–orbit coupling rest on a further run, with no atom moved. All the others leave it out. In our tests on six compounds, our DFT code and VASP differed by 0.01 eV per atom on average in the coupling's effect on the formation energy.", "The hull is built from a list of measured and predicted phases of these elements, in the same method. Most of those were relaxed by a learned potential and then loosely by DFT, which in a few left the potential's cell as it was.", "Without spin–orbit coupling, which lowers free atoms of Tl, Pb, Bi and Po, the cohesive energy is too high.", "A label such as Tl1 counts that element's sites, in the structure's order.", "The formation energy is relative to hcp Tl, hcp Be and Cl₂ molecules.", "Our list of phases has no other structure of this formula, so none was compared.", "Without spin–orbit coupling, the gap in r²SCAN+rVV10 of a halide of Tl or Pb is typically about 10% too narrow.", "With spin–orbit coupling a gap in r²SCAN+rVV10 is usually too narrow, so it needn't be nearer the real one than the gap without."], "values": {"formation_energy_eV_per_atom": -1.476, "energy_above_hull_meV_per_atom": 0, "cohesive_energy_eV_per_atom": 3.45, "band_gap_eV": 4.02, "gap_is_direct": false, "least_direct_gap_eV": 4.08, "density_g_per_cm3": 5.13, "volume_Å3_per_atom": 25.9, "magnetic_order": "none", "formation_energy_with_spin_orbit_eV_per_atom": -1.423, "band_gap_with_spin_orbit_eV": 3.72, "least_direct_gap_with_spin_orbit_eV": 3.78, "dimensions_of_bonding": 3, "is_polar": false, "nearest_neighbours_Å": {"Be–Cl": 2.02, "Tl–Cl": 3.1}, "neighbours": {"Tl1": "9 Cl at 3.10 to 3.46 Å and 1 Be at 3.47 Å", "Tl2": "8 Cl at 3.21 to 3.45 Å", "Be": "4 Cl (3 at 2.02 and 1 at 2.06 Å) [BeCl₄ tetrahedron]", "Cl1": "1 Be at 2.02 Å and 4 Tl (1 at 3.10, 1 at 3.31 and 2 at 3.39 Å)", "Cl2": "1 Be at 2.06 Å and 5 Tl at 3.16 to 3.46 Å", "Cl3": "1 Be at 2.02 Å and 4 Tl at 3.21 to 3.38 Å"}, "lowest_mixture_of_other_formulas": [{"formula": "Tl3BeCl5", "space_group": "I4/mcm", "share_of_atoms": 0.643, "formation_energy_eV_per_atom": -1.422, "structure_is_from": "Alexandria"}, {"formula": "TlBeCl3", "space_group": "C2/m", "share_of_atoms": 0.357, "formation_energy_eV_per_atom": -1.55, "structure_is_from": "OQMD"}], "energy_above_that_mixture_meV_per_atom": -9}, "structure": {"cell": {"a": 6.419, "b": 6.684, "c": 8.995, "beta": 110.03}, "sites": [["Tl", "2e", 0.1986, 0.25, 0.0279], ["Tl", "2e", 0.3299, 0.25, 0.5966], ["Be", "2e", 0.8245, 0.25, 0.2302], ["Cl", "2e", 0.5993, 0.25, 0.3417], ["Cl", "2e", 0.6694, 0.25, 0.9884], ["Cl", "4f", -0.0225, 0.5069, 0.7072]], "relaxed_in": "r²SCAN+rVV10", "before_relaxation": {"source": "a calculated one from the Alexandria database", "space_group": "P2_1/m", "cell": {"a": 6.8, "b": 6.896, "c": 9.277, "beta": 108.17}, "sites": [["Tl", "2e", 0.2146, 0.25, 0.0366], ["Tl", "2e", 0.2854, 0.25, 0.5714], ["Be", "2e", 0.8052, 0.25, 0.2195], ["Cl", "2e", 0.5961, 0.25, 0.3359], ["Cl", "2e", 0.6663, 0.25, 0.9906], ["Cl", "4f", 0.007, 0.5129, 0.7211]]}}, "notes_on_the_results": {"notes": ["DFT reaches this structure both by itself and after a learned potential has taken the relaxation's first steps. No distortion of lower symmetry was looked for, except any that an order of spins or orbitals brings, so the crystal may be unstable against one.", "Through its 9 Cl, Tl1 shares faces with 4 Tl and 1 Be, edges with 4 Tl and 3 Be, and corners with 9 Tl. Through its 8 Cl, Tl2 shares faces with 2 Tl, edges with 6 Tl and 3 Be, and corners with 7 Tl and 2 Be. Through its 4 Cl, Be shares a face with 1 Tl, edges with 6 Tl, and corners with 2 Tl.", "No moments survive from a start with parallel spins.", "The band gap is indirect, from the zone-boundary point k = (0.5, 0, 0) to a point near k = (0.49, 0.35, 0.01). The least direct gap lies at a point near k = (0.49, 0.35, 0.01). Here k is in the reciprocal axes of the conventional cell."], "on_the_method": {"known_error": "On compounds with a large volume per atom in our tests, it missed measured formation enthalpies by 0.06 eV per atom and volumes by 1.7% on average. Its competing phases and elements may have used any of our builds. Put on one zero, their energies agreed within 0.13 meV per atom in nine of ten, but about one magnetic run in fifty ended in another state."}}, "run_times": {"relaxation_and_ground_state": ["The learned potential PET-MAD, first guess at the structure, which DFT may not use (14 atoms): 13 s on 4 vCPUs (Intel Xeon).", "Our DFT code, r²SCAN+rVV10 single point, 3 runs (14 atoms): from 14 s (3×3×3 k-mesh) to 27 s (24 k-points, spin-polarised) on 4 vCPUs (Intel Xeon), summing to 68 s.", "Our DFT code, r²SCAN+rVV10 relaxation, 4 runs (14 atoms): from 5 s (3×3×3 k-mesh, 4 steps) to 10 s (96 k-points, 2 steps) on 16 vCPUs, summing to 28 s.", "Our DFT code, r²SCAN+rVV10 single point with band energies, 3 runs (14 atoms, 24 k-points): from 6 s (bands at 45 k-points) to 10 s (bands at 87 k-points) on 16 vCPUs, summing to 24 s.", "Our DFT code, r²SCAN+rVV10+SOC single point with band energies, 2 runs (14 atoms, 3×3×3 k-mesh): 13 s (bands at 14 k-points) and 13 s (with a search for the band edges over many further k-points) on 16 vCPUs.", "Together these used 26 vCPU-minutes."]}}